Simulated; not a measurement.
{"formula": "Li3Ni2OsO6", "space_group": "C2/m", "property": "effective masses", "method": {"name": "r²SCAN+U without spin–orbit coupling or phonons, as the bare bands' conductivity masses, averaged over each edge's carriers at 300 K", "program": "The DFT code and BoltzTraP2 26.3.1"}, "notes": ["A carrier's mass is the harmonic mean over directions.", "The distance to the next band is the least at one k-point, among the states within 0.1 eV of the edge.", "Spin–orbit coupling on its heavy atoms can change the masses markedly.", "The moments are held in their order, which a real crystal may have lost at 300 K. Another order, even of nearly the same energy, can halve or double a heavy mass.", "Values are capped at 50 mₑ. A heavier mass is only rough, and the interpolation's noise can make it far too light.", "These masses can depend strongly on the U, and with the same U two codes differed by a quarter in one of our tests. Real carriers in such a crystal may hop as small polarons, which are left out.", "The remaining notes are on the crystal's structure and ground state.", "With spin–orbit coupling a gap in r²SCAN+U is usually too narrow, so it needn't be nearer the real one than the gap without.", "The magnetic orders were compared without spin–orbit coupling, which is strong on Os, and can change which is lowest.", "r²SCAN+U can choose the wrong magnetic order, or give one to a crystal that really has none."], "caution": "Some of these results are doubtful; see the notes after them.", "values": {"electron_mass_mₑ": 1.9, "electron_masses_by_direction_mₑ": {"along a": 1.2, "along b": 1.3, "normal to the ab plane": "over 50"}, "electron_density_of_states_mass_mₑ": 7.0, "effective_density_of_conduction_states_at_300_K_per_cm3": 4.6e+20, "distance_to_the_next_conduction_band_of_its_spin_eV": 0.37, "hole_mass_mₑ": 7.0, "hole_masses_by_direction_mₑ": {"at 3° from a": 3.8, "along b": 9.8, "at 3° from the normal to the ab plane": 15}, "hole_density_of_states_mass_mₑ": 14, "effective_density_of_valence_states_at_300_K_per_cm3": 1.3e+21, "distance_to_the_next_valence_band_of_its_spin_eV": 0.0}, "structure": {"cell": {"a": 5.156, "b": 8.912, "c": 5.083, "beta": 109.95}, "sites": [["Li", "2a", 0, 0, 0], ["Li", "4g", 0, 0.3294, 0], ["Ni", "4h", 0, 0.1666, 0.5], ["Os", "2d", 0, 0.5, 0.5], ["O", "4i", 0.2587, 0, 0.7288], ["O", "8j", 0.2369, 0.3409, 0.733]], "relaxed_in": "r²SCAN+U (U = 2.4 eV on Ni)", "starting_structure": "a calculated one from the Alexandria database"}, "ground_state": {"method": "r²SCAN+U", "program": "dft", "energy_above_hull_meV_per_atom": 1, "magnetic_order": "antiferromagnetic"}, "notes_on_the_results": {"notes": ["Electrons: 1.22 mₑ along a, 1.27 along b and over 860 normal to the ab plane, with a harmonic mean of 1.87. Their density-of-states mass, with all bands and valleys, is 6.96 mₑ. At the edge's own wavevector, the next band of its spin lies 0.54 eV higher. Among the states within 0.1 eV of the edge, that vertical distance falls to about 0.37 eV.", "The gap of these bands, 1.37 eV, is well under HSE06's, 2.60, but HSE06 can overstate the gaps of such compounds, so either may be the nearer.", "The magnetic cell is twice as large as the crystal's primitive cell. That folds the bands, so the next band can be the same one, brought from another wavevector.", "The remaining notes are on the crystal's structure and ground state.", "The crystal has moments on Os, which has no U, and in our tests on such compounds the gap in r²SCAN+U was typically a third of HSE06's."], "on_the_method": {"known_error": "We have no test on magnets or on bands as narrow as its holes', whose masses depend strongly on the functional and the U, and whose real carriers often hop as small polarons."}}, "run_times": {"this_property": ["r²SCAN+U single point with band energies, 6 runs (24 atoms, 225 k-points, spin-polarised): from 36 s (bands at 78 k-points) to 90 s (bands at 320 k-points) on 16 vCPUs, summing to 4.8 min.", "BoltzTraP2, band interpolation and Boltzmann transport (24 atoms, 12 bands, 600 irreducible k-points): 12 s on 4 vCPUs (AMD EPYC).", "Together these used 77 vCPU-minutes."]}}